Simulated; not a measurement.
{"formula": "CaMgPtGa", "space_group": "C2/m", "property": "orbital make-up of the electronic states", "method": {"name": "r²SCAN, with Löwdin's projections of the states", "program": "our DFT code", "known_error": "In our tests on 61 crystals, our DFT code and VASP agreed within 0.05 eV on a centre and 1 point on a share nine times in ten, but another choice of orbitals often changes a share by 10 to 60% of itself, and typically moves a centre by 0.1 eV, or by 0.3 for an early metal's d and 0.7 for a metal's p."}, "notes": ["Our DFT code projects the states on free atoms' orbitals, made orthogonal by Löwdin's method, and our own script averages over energy, so counts and shares are approximate.", "A shell's centre is the mean energy of the middle 80% of its filled states, over all its element's atoms, and its marks are the means around their 10% and 90% points. Its count includes its share of the bonds, so a formally empty shell has one too.", "Energies are from the Fermi level, and states are counted down to −12 eV, or −17 for Ga 4s and Ga 4p. A shell may have gaps between its marks, so its centre is a mean and needn't be a level. Weight in a distant band can pull a mark far out, and the centre too.", "Densities of states are of both spins, and are converged to about 5%, except beside narrow peaks and in dips. Those at the Fermi level are averaged over about 0.1 eV, so beside a steep edge they take in its tail.", "The rest of the states lies in shells that aren't named, such as most elements' outer s, or in no orbital, as between the atoms. Most metals' empty p shells aren't projected on, so their neighbours' counts and shares take in part of that weight.", "The empty d shell of Ca is projected on for the shares, and not for the counts.", "The d shell of Ca is wide enough to take in part of the neighbours' states, so its weight at the Fermi level can be too high.", "These states are calculated without spin–orbit coupling, which would split Pt 5d."], "values": {"filled_shells": {"Pt 5d": {"electrons_per_atom": 9.3, "centre_eV": -3.49, "lower_mark_eV": -4.5, "upper_mark_eV": -2.3}, "Ga 4s": {"electrons_per_atom": 1.4, "centre_eV": -6.25, "lower_mark_eV": -8.8, "upper_mark_eV": -1.5}, "Ga 4p": {"electrons_per_atom": 2.5, "centre_eV": -2.9, "lower_mark_eV": -6.3, "upper_mark_eV": -0.4}}, "states_at_the_fermi_level_per_eV_per_atom": 0.48, "mean_states_per_eV_per_atom_in_ranges_from_the_fermi_level": {"−1.5 to 0 eV": 0.41, "−0.3 to 0 eV": 0.45, "0 to 0.3 eV": 0.51, "0 to 1.5 eV": 0.41}, "shares_at_the_fermi_level_percent": {"Ga 4p": 32, "Ca 3d": 22, "Pt 5d": 11, "Ga 4s": 3, "the rest": 31}, "states_at_the_fermi_level_per_eV_per_atom_of_its_element": {"Ca 3d": 0.43, "Pt 5d": 0.21, "Ga 4s": 0.065, "Ga 4p": 0.63}}, "structure": {"cell": {"a": 10.375, "b": 4.279, "c": 7.569, "beta": 92.5}, "sites": [["Ca", "4i", 0.064, 0, 0.2758], ["Mg", "4i", 0.3395, 0, 0.0589], ["Pt", "4i", 0.221, 0, 0.7259], ["Ga", "4i", 0.3529, 0, 0.4389]], "relaxed_in": "r²SCAN", "starting_structure": "a calculated one from the Open Quantum Materials Database"}, "ground_state": {"method": "r²SCAN", "program": "our DFT code", "energy_above_hull_meV_per_atom": 31, "magnetic_order": "none"}, "notes_on_the_results": {"notes": ["Within 1.5 eV of the Fermi level the density of states, per eV and atom and averaged over about 0.1 eV, is highest (0.53) at +0.15 eV. It stays above half of that from −1.88 to +1.43 eV, which reaches beyond those 1.5 eV. Within 1.5 eV of the Fermi level it is lowest (0.23) at the upper end of that range."]}, "run_times": {"this_property": ["Our DFT code, r²SCAN single point with density of states, 2 runs (8 atoms, 405 k-points, 2,601-point k-mesh for the density of states): 40 to 43 s each on 16 vCPUs (AMD EPYC).", "Of these, the runs added for the analysis of the shells (methods run: r²SCAN) used 11 vCPU-minutes.", "Of these, the runs added for the analysis of the Fermi level (methods run: r²SCAN) used 11 vCPU-minutes.", "A calculation may also rest on runs that weren't added for it."]}}